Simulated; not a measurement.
{"formula": "CrTcF6", "space_group": "C2/m", "property": "band gap", "method": {"name": "HSE06, without phonons or spin–orbit coupling", "program": "dft", "known_error": "In our tests on 44 magnetic insulators of 3d metals, HSE06 missed the measured gap, mostly an edge of absorption, by 0.7 eV on average, and was usually too wide."}, "notes": ["The least direct gap is taken within one spin.", "HSE06's band edges were sought on its k-mesh, at points where the ground state's bands lie at or near their edges, and where its own levels pointed to a narrower gap. So a place that symmetry doesn't fix is usually taken from those bands, and is only rough.", "HSE06 can hold up moments and open a false gap in a compound that is really a metal, as many with one d electron or a mixed valence are.", "An atomic sphere holds only a third to three quarters of a 4d or 5d ion's spin.", "Coordinates of k are in the reciprocal axes of the conventional cell.", "The remaining notes are on the crystal's structure and ground state.", "r²SCAN+U can choose the wrong magnetic order, or give one to a crystal that really has none."], "values": {"band_gap_eV": 1.65, "gap_type": "indirect", "valence_top_at": "zone-boundary point k = (1, 0, −0.5)", "conduction_bottom_at": "Γ", "least_direct_gap_eV": 1.73, "least_direct_gap_at": "near k = (0.6, 0, −0.01)", "sizes_of_the_largest_moments_within_atomic_spheres_μB": {"Cr": 2.46, "Tc": 1.24}}, "structure": {"cell": {"a": 8.975, "b": 5.589, "c": 5.112, "beta": 124.46}, "sites": [["Cr", "2a", 0, 0, 0], ["Tc", "2d", 0, 0.5, 0.5], ["F", "4i", 0.2438, 0, 0.1059], ["F", "8j", 0.067, 0.2428, 0.3147]], "relaxed_in": "r²SCAN+U (U = 1 eV on Cr)", "starting_structure": "a calculated one from the Alexandria database"}, "ground_state": {"method": "r²SCAN+U", "program": "dft", "energy_above_hull_meV_per_atom": 54, "band_gap_eV": 0.12, "magnetic_order": "ferrimagnetic"}, "notes_on_the_results": {"notes": ["Both edges belong to the majority spin."]}, "run_times": {"this_property": ["HSE06 single point with band energies, 4 runs (8 atoms, 4×4×4 k-mesh, spin-polarised): from 18 s (bands at 3 k-points) to 28 s (bands at 15 k-points) on 16 vCPUs (AMD EPYC), summing to 89 s."]}}